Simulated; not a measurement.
{"formula": "Sr4Bi2N", "space_group": "Cmmm", "property": "electric field gradients and quadrupole couplings", "method": {"name": "r²SCAN+rVV10", "program": "dft", "known_error": "In our tests on 74 crystals, 83 quadrupole couplings of various elements lay typically 10% from the measured ones, and within 25% four times in five, though small ones can be far off."}, "notes": ["The gradients are for atoms at rest. Vzz is the tensor's principal value of largest size. A coupling is the size of eQVzz/h, for the isotope's tabulated quadrupole moment Q (Stone, IAEA, INDC(NDS)-0833, 2021, and for Bi arXiv:2503.19488). A site's number counts its element's sites in the structure's order. The gradients are calculated with harder PAW data than usual, which can change the gradients at elements other than Bi by about a tenth.", "Spin–orbit coupling is left out, which can move the gradients at and beside Bi. In our tests it moved some heavy elements' by next to nothing, and Bi's in Bi₂Se₃ by over half."], "caution": "Some of these results are doubtful; see the notes after them.", "structure": {"cell": {"a": 5.277, "b": 16.115, "c": 5.018}, "sites": [["Sr", "2a", 0, 0, 0], ["Sr", "2c", 0.5, 0, 0.5], ["Sr", "4i", 0, 0.3385, 0], ["Bi", "4j", 0, 0.1506, 0.5], ["N", "2b", 0.5, 0, 0]], "relaxed_in": "r²SCAN+rVV10", "starting_structure": "a calculated one from the Alexandria database"}, "values": {"sites": {"Sr1": {"Vzz_1e21_V_per_m2": -14.8, "asymmetry": 0.2, "isotope": "87Sr", "quadrupole_coupling_size_MHz": 109, "highest_NQR_line_MHz": 18.1}, "Sr2": {"Vzz_1e21_V_per_m2": -20.6, "asymmetry": 0.12, "isotope": "87Sr", "quadrupole_coupling_size_MHz": 152, "highest_NQR_line_MHz": 25.3}, "Sr3": {"Vzz_1e21_V_per_m2": -4.54, "asymmetry": 0.28, "isotope": "87Sr", "quadrupole_coupling_size_MHz": 33.5, "highest_NQR_line_MHz": 5.54}, "Bi": {"Vzz_1e21_V_per_m2": 34.6, "asymmetry": 0.06, "Vzz_axis": "along b", "isotope": "209Bi", "quadrupole_coupling_size_MHz": 353, "highest_NQR_line_MHz": 58.8}, "N": {"Vzz_1e21_V_per_m2": -1.39, "asymmetry": 0.41, "isotope": "14N", "quadrupole_coupling_size_MHz": 0.686, "highest_NQR_line_MHz": 0.585}}}, "ground_state": {"method": "r²SCAN+rVV10", "program": "dft", "energy_above_hull_meV_per_atom": 104, "magnetic_order": "none"}, "notes_on_the_results": {"notes": ["By Löwdin's projections, Bi's p orbital along the axis of Vzz holds 1.15 electrons, and the two across it 1.30 each on average. These counts move charge from anions to cations, so they compare only between sites with like neighbours, and to about 0.03 electron. In our tests an imbalance of under 0.2 electron followed the gradient poorly.", "At Sr1, Sr2, Sr3 and N, a coarser mesh of k-points may change the gradient by up to a quarter, or by 0.04 × 10²¹ V/m² where it is small."]}, "run_times": {"this_property": ["r²SCAN+rVV10 single point with electric field gradients, 2 runs (7 atoms, 800 eV cutoff): 45 s (864 k-points) and 94 s (1,920 k-points) on 16 vCPUs (Intel Xeon).", "r²SCAN+rVV10 single point (7 atoms, 400 k-points): 56 s on 4 vCPUs (Intel Xeon).", "Together these used 41 vCPU-minutes."]}}